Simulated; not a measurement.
{"formula": "Cs2(OH)At", "space_group": "P2_1/m", "property": "refractive index and optical absorption", "method": {"name": "r²SCAN with spin–orbit coupling, by independent particles, with the shift that would give HSE06's gap without the coupling, and without excitons, local fields or phonons", "program": "dft", "known_error": "In our tests it missed 15 measured gaps of compounds of Tl, Pb or Bi by 0.4 eV on average, mostly too low, and eight refractive indices were 4% too high."}, "notes": ["Each transition is smeared by 0.1 eV, which limits how well an onset is placed.", "The remaining notes are on the crystal's structure and ground state.", "Nearly all the compounds of At from which the hull is built are copies of like elements' compounds, so a missing competing phase is likelier than usual.", "Spin–orbit coupling, left out unless a result names it, is strong in At. In our r²SCAN tests it raised four astatides' formation energies by 0.2 eV per At atom, lowered KAtF₄'s by as much, and narrowed the astatides' gaps by up to 0.9 eV.", "The gap in r²SCAN+rVV10 is typically 20 to 30% too narrow, by our tests.", "With spin–orbit coupling a gap in r²SCAN+rVV10 is usually too narrow, so it needn't be nearer the real one than the gap without."], "values": {"refractive_index_at_long_wavelengths": 1.77, "electronic_permittivity": 3.12, "refractive_index_at_589_nm": 1.82, "refractive_index_at_589_nm_by_polarisation": {"along b": 1.81, "at 43° from a": 1.82, "at 23° from c": 1.83}, "birefringence_at_long_wavelengths": 0.017, "birefringence_at_589_nm": 0.015, "abbe_number": 19, "onset_of_direct_absorption_at_1_per_μm_eV": 3.48, "onset_above_band_gap_eV": 0.11, "onset_of_direct_absorption_at_10_per_μm_eV": 4.5, "direct_absorption_at_589_nm_per_μm": 0, "efficiency_of_an_ideal_solar_cell_0.5_μm_thick_by_direct_absorption_percent": 1.3}, "structure": {"cell": {"a": 7.803, "b": 4.682, "c": 10.081, "beta": 109.5}, "sites": [["Cs", "2e", 0.1917, 0.25, 0.3639], ["Cs", "2e", 0.2053, 0.25, 0.9688], ["O", "2e", 0.8231, 0.25, 0.8373], ["H", "2e", 0.6917, 0.25, 0.8006], ["At", "2e", 0.6635, 0.25, 0.3015]], "relaxed_in": "r²SCAN+rVV10", "starting_structure": "a guess, made by putting other elements into another crystal's structure, with its cell estimated from like compounds, by learned potentials and a fit to DFT's volumes"}, "ground_state": {"method": "r²SCAN+rVV10", "program": "dft", "energy_above_hull_meV_per_atom": 23, "magnetic_order": "none"}, "notes_on_the_results": {"notes": ["Every transition is moved up by 0.42 eV, which without the coupling would make the least direct gap 3.90 eV, as in HSE06. The coupling narrows r²SCAN's least direct gap by 0.54 eV, to 2.95 eV, which the shift makes 3.37 eV. The band gap is taken as 3.37 eV too, since the change in r²SCAN's would leave the one in HSE06 at 3.38 eV, above that direct gap.", "Some polarisation reaches 1 per μm at 3.39 eV, and at 3.85 eV all of them do, a spread of 0.46 eV. The first polarisation lies along b and the last at 36° from a, 90° apart.", "Up to 10 eV, the mean ε₂, smoothed by 0.1 eV, has peaks of 2.9 at 5.5 eV and 2.7 at 7.8 eV.", "Without the coupling, by the same functional and shift, absorption would reach 1 per μm at 4.06 eV, which is 0.16 eV above its band gap of 3.90 eV; the spread between polarisations would be 0.73 eV; the index at 589 nm would be 1.79; the Abbe number would be 24.5; a film's efficiency would be 0.0%."]}, "run_times": {"this_property": ["r²SCAN single point, 2 runs (10 atoms): 15 s (32 k-points) and 40 s (120 k-points) on 4 vCPUs (Intel Xeon).", "r²SCAN single point with band energies (10 atoms, 32 k-points, bands at 71 k-points): 12 s on 16 vCPUs (Intel Xeon).", "r²SCAN single point with band energies (10 atoms, 32 k-points, bands at 20 k-points): 22 s on 4 vCPUs (Intel Xeon).", "HSE06 single point with band energies (10 atoms, 18 k-points, bands at 8 k-points): 30 s on 16 vCPUs (Intel Xeon).", "r²SCAN+SOC single point with band energies (10 atoms, 32 k-points, with a search for the band edges over many further k-points): 4.2 min on 16 vCPUs (Intel Xeon).", "r²SCAN+SOC single point with independent-particle optics (10 atoms, 45 k-points, 1,215-point k-mesh for the optics, 120 empty bands): 29 min on 32 vCPUs (Intel Xeon).", "r²SCAN single point with independent-particle optics (10 atoms, 45 k-points, 1,215-point k-mesh for the optics, 60 empty bands): 5.0 min on 16 vCPUs (Intel Xeon).", "r²SCAN single point with independent-particle optics (10 atoms, 50 k-points, 60 empty bands, k·p interpolation between the k-points): 16 min on 4 vCPUs (Intel Xeon).", "Together these used 19 vCPU-hours."]}}